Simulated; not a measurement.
{"formula": "Nd2SiO4Se", "space_group": "Pbcm", "property": "electronic permittivity and Born charges", "method": {"name": "HSE06 perturbation theory, with the ions held, on the structure from r²SCAN", "program": "our DFT code", "known_error": "In our tests of HSE06 on 19 crystals without moments, the electronic permittivity was typically 2% from the measured one, and at worst 35% too low, but no tested crystal had 4f in the core."}, "notes": ["The indices and the reflectance, at normal incidence, hold well below the gap and above the vibrations, and the polarisability is by Clausius and Mossotti's relation. A single permittivity is a mean over directions, and the single index and the reflectance follow from the mean electronic permittivity. The principal indices are listed lowest first, and the birefringence is their spread.", "Tensors have x along a and y in the plane of a and b, and a Born tensor is that of the atom at its site's listed position, with a row for each direction of the field. An element's sites are numbered in the structure's order.", "The structure's stability wasn't tested in HSE06.", "The remaining notes are on the crystal's structure and ground state.", "Nd is calculated as trivalent, with its 4f electrons held in the core, so their moment and levels are left out. Its PAW file is pslibrary's, regenerated with an added f projector that was set by agreement with VASP.", "The gap in r²SCAN is usually too narrow, but the 4f levels that are left out, above all Pr's and Tb's, can really lie inside a wide gap, and make the real one narrower still."], "caution": "Some of these results are doubtful; see the notes after them.", "values": {"electronic_permittivity": 4.66, "refractive_index": 2.16, "principal_refractive_indices": [2.159, 2.16, 2.161], "birefringence": 0.002, "reflectance_below_the_gap": 0.135, "electronic_polarisability_Å3_per_formula_unit": 16.2, "electronic_permittivity_tensor": [[4.66, 0, 0], [0, 4.67, 0], [0, 0, 4.67]], "born_charges_e": [{"site": "Nd1", "mean": 4.14, "tensor": [[3.97, 0, 0], [0, 4.14, -0.04], [0, 0.17, 4.31]]}, {"site": "Nd2", "mean": 4.05, "tensor": [[4.26, -0.2, 0], [-0.12, 4.12, 0], [0, 0, 3.76]]}, {"site": "Si", "mean": 3.36, "tensor": [[3.76, 0, 0], [0, 2.72, -0.06], [0, -0.24, 3.59]]}, {"site": "O1", "mean": -2.31, "tensor": [[-2.17, -0.27, -0.08], [-0.33, -2.49, 0.24], [-0.09, 0.2, -2.29]]}, {"site": "O2", "mean": -2.34, "tensor": [[-2.66, -0.39, 0.04], [-0.23, -1.91, 0.12], [-0.01, 0.06, -2.45]]}, {"site": "Se", "mean": -2.25, "tensor": [[-2.33, 0.31, 0], [0.34, -2.2, 0], [0, 0, -2.21]]}]}, "structure": {"cell": {"a": 6.204, "b": 7.197, "c": 11.054}, "sites": [["Nd", "4c", 0.1079, 0.25, 0], ["Nd", "4d", 0.3718, 0.5352, 0.25], ["Si", "4c", 0.612, 0.25, 0], ["O", "8e", 0.2309, 0.5753, 0.0324], ["O", "8e", 0.4511, 0.2341, 0.6173], ["Se", "4d", 0.0781, 0.8895, 0.25]], "relaxed_in": "r²SCAN", "starting_structure": "a calculated one from the Materials Project"}, "ground_state": {"method": "r²SCAN", "program": "our DFT code", "energy_above_hull_meV_per_atom": 0, "magnetic_order_without_4f_moments": "none"}, "notes_on_the_results": {"notes": ["The field's k-mesh was a little too coarse. So HSE06's response is corrected by two thirds of the change that r²SCAN shows from that mesh to a converged one, since HSE06's electronic permittivity changed by about that share in our tests. Uncorrected, the mean electronic permittivity is 4.60."]}, "run_times": {"this_property": ["Our DFT code, HSE06 single point (32 atoms, 8 k-points): 99 s on 16 vCPUs (AMD EPYC).", "Our DFT code, HSE06 DFPT permittivity and Born charges with their ground state (32 atoms, 8 k-points): 30 min on 16 vCPUs (AMD EPYC).", "Our DFT code, r²SCAN DFPT permittivity and Born charges with their ground state, 2 runs (32 atoms): 2.4 min (8 k-points) and 5.6 min (24 k-points, 192-point k-mesh for the field's response in a reduced basis) on 16 vCPUs (AMD EPYC).", "Together these used 10 vCPU-hours."]}}